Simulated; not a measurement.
{"material": "PtSi on AlN(10-10)", "family": "contacts to nitride semiconductors", "design": {"semiconductor": "AlN", "face": "(10-10)", "contact": "PtSi"}, "name": "PtSi on AlN(10-10)", "semiconductor": "AlN", "semiconductor_face": "(10-10)", "contact": "PtSi", "contact_structure": "MnP type", "contact_space_group": "Pnma", "spin": "none, so any magnetic order is left out", "terminating_element": null, "segregated_element": null, "method": "Periodic cells of alternating semiconductor and contact, each with two interfaces and its own orientation of the contact, which takes the strain. The learned potential PET-MAD chose each cell's endings and arrangement. Our DFT code then relaxed all but the semiconductor's middle in r²SCAN (PAW, 480 eV). A barrier joins r²SCAN's Fermi level to the bulk's HSE06 band edges through the electrostatic potential in that middle, with spin–orbit coupling in the valence edge. It and the interface energy are means of the cell's two interfaces. The interface energy is against the bulk semiconductor and the strained contact, whose strain energy is the learned potential's, at the chemical potentials given, which are in the middle of any range that is left free, and against the pure element for any added atoms. That with no reservoir has each cell at the potentials that favour it least, of those that the two crystals allow. A relaxation has settled once its forces are under 0.12 eV/Å and the next step promises under 0.03 eV, or once they are under 0.35 eV/Å and two steps have gained under 0.03 eV.", "check_against_measurements": {"summary": "This method failed its comparison with measurements on such contacts. Against published electron barriers of 13 contacts on GaN and AlN, it was 1.16 eV off (root mean square), though studies of n-type and p-type layers differ by more than that among themselves. Within one study, the difference between two contacts was 1.00 eV off, which is worse than the 0.42 eV of predicting none. AlGaN₂, BN, most compounds and interface energies are unchecked. That comparison came before the search was made to favour stoichiometric faces, and a rerun of most of its cases was still worse than predicting none. The calculated gaps of GaN and AlN are 3.15 and 5.61 eV, against a measured 3.43 (Liu et al., MRS Proceedings) and 6.02 (Physical Review B 82, 075208, 2010). So these values are this method's, and aren't known to be a real contact's.", "properties": {}}, "notes": ["every interface is clean and at 0 K; the search lets the outer 3 to 4 Å of each crystal mix, which for a reactive metal can take up most or all of the contact, as that may be only 11 Å thick", "the search is short and can miss the lowest arrangement, and the barriers have no image lowering or band bending", "the k-mesh is shifted to leave out the zone's centre, so states at a band's very edge aren't sampled; a negative barrier means that the Fermi level lies in the band, and its size is rough", "VASP supplied the band edges' small steps from the k-mesh to the true extrema, and the spin–orbit shift", "in choosing the cells, any more or less N than a stoichiometric face has was priced at whichever end of the semiconductor's range of chemical potentials favours it least"], "electron_barrier_eV": 2.49, "hole_barrier_eV": 3.12, "hse06_band_gap_eV": 5.61, "interface_energy_J_per_m2": 1.74, "interface_energy_with_no_reservoir_J_per_m2": 1.88, "values_are": "means over the cells", "cells_without_a_result": 0, "barrier_standard_error_eV": 0.19, "barrier_standard_error_is": "from the 0.27 eV by which such a contact's cells usually scatter", "chemical_potentials_against_the_elements_eV": {"Al": -1.63, "N": -1.63, "Pt": -0.69, "Si": -0.69}, "cells": [{"contact_face": "(001)", "contact_strains_percent": [5.8, -4.0], "area_angstrom2": 61.8, "formula": "Al72N72Pt32Si30", "electron_barrier_eV": 2.57, "hole_barrier_eV": 3.04, "interface_energy_J_per_m2": 1.77, "rough_electron_barriers_at_the_semiconductors_upper_and_lower_faces_from_the_field_in_its_middle_eV": [2.41, 2.73], "k_mesh": [4, 4, 1], "largest_force_eV_per_angstrom": 0.11, "relaxation_settled": true, "thickest_mixed_layer_angstrom": 0.0, "contact_atoms": 62, "contact_atoms_over_3.6_angstrom_from_the_semiconductors": 43, "structure_from_the_learned_potential": {"lattice_angstrom": [[3.106, 4.974, 0.0], [-9.318, 4.974, 0.0], [-3.633, 2.63, 39.895]], "species": ["Si", "Si", "Si", "Si", "Si", "Si", "Pt", "Pt", "Pt", "Pt", "Pt", "Pt", "Pt", "Si", "Si", "Si", "Al", "Al", "Al", "N", "N", "Al", "N", "N", "N", "N", "N", "N", "Al", "Al", "Al", "Al", "Al", "Al", "N", "Al", "Al", "N", "N", "N", "N", "N", "N", "N", "Al", "Al", "Al", "Al", "Al", "N", "Al", "N", "Al", "N", "Al", "N", "Al", "N", "Al", "N", "Al", "N", "Al", "N", "Al", "N", "Al", "N", "Al", "N", "Al", "N", "Al", "N", "Al", "N", "Al", "N", "Al", "N", "Al", "N", "Al", "N", "Al", "N", "Al", "N", "Al", "N", "Al", "N", "Al", "N", "Al", "N", "Al", "N", "Al", "N", "Al", "N", "Al", "N", "Al", "N", "Al", "N", "Al", "N", "Al", "N", "Al", "N", "Al", "N", "Al", "N", "Al", "N", "Al", "N", "Al", "N", "Al", "N", "Al", "N", "Al", "Al", "Al", "Al", "N", "N", "N", "N", "Al", "N", "Al", "N", "N", "N", "Al", "Al", "Al", "Al", "N", "N", "Al", "Al", "N", "N", "N", "N", "Al", "Al", "N", "N", "Al", "Al", "Si", "Si", "Si", "Pt", "Pt", "Pt", "Pt", "Pt", "Pt", "Pt", "Si", "Si", "Si", "Si", "Si", "Si", "Pt", "Pt", "Pt", "Pt", "Pt", "Pt", "Si", "Si", "Si", "Si", "Si", "Si", "Pt", "Pt", "Pt", "Pt", "Pt", "Pt", "Si", "Si", "Si", "Si", "Si", "Si", "Pt", "Pt", "Pt", "Pt", "Pt", "Pt"], "cartesian_positions_angstrom": [[-8.25, 5.497, -16.05], [-2.024, 2.191, -16.011], [-5.026, 4.036, -15.677], [1.597, 4.592, -15.307], [-4.632, 7.945, -14.88], [-1.403, 6.216, -14.861], [-0.967, 3.786, -14.534], [-7.839, 7.329, -14.491], [-3.243, 5.106, -13.765], [-2.538, 7.924, -13.608], [-8.93, 4.855, -13.724], [-5.794, 5.749, -13.7], [0.781, 6.078, -13.649], [-0.218, 2.245, -12.873], [-3.31, 3.006, -12.809], [-6.242, 7.756, -12.759], [0.043, 5.028, -11.372], [-6.186, 4.957, -11.306], [-3.116, 5.138, -11.258], [-0.027, 3.025, -11.271], [-3.103, 8.055, -11.228], [-6.207, 9.946, -11.174], [-3.118, 3.199, -11.089], [-6.259, 8.042, -11.065], [-1.5, 5.595, -10.403], [-7.753, 5.546, -10.331], [1.544, 5.554, -10.314], [-4.671, 5.593, -10.321], [-1.587, 7.497, -10.301], [-4.615, 7.462, -10.298], [-1.586, 2.484, -10.277], [-7.812, 7.413, -10.249], [-1.538, 4.998, -8.55], [-4.662, 4.983, -8.522], [-1.545, 3.094, -8.528], [-7.754, 4.968, -8.501], [1.544, 4.972, -8.497], [-4.665, 3.082, -8.515], [1.532, 3.075, -8.511], [-4.657, 8.054, -8.518], [-3.096, 5.569, -7.65], [-0.002, 0.593, -7.632], [-0.002, 5.581, -7.634], [-6.21, 5.573, -7.625], [-3.109, 2.507, -7.615], [-6.211, 7.466, -7.613], [-3.105, 7.467, -7.609], [-0.011, 2.49, -7.599], [-3.103, 4.989, -5.83], [-3.104, 3.09, -5.836], [-0.003, 4.991, -5.823], [-0.002, 3.091, -5.83], [-6.21, 4.985, -5.819], [-3.106, 8.06, -5.832], [0.0, 0.011, -5.819], [-6.213, 8.061, -5.835], [-4.659, 2.501, -4.931], [-1.553, 5.576, -4.931], [-1.553, 2.501, -4.931], [1.553, 5.576, -4.931], [-4.659, 7.475, -4.931], [-4.659, 5.576, -4.931], [1.553, 2.501, -4.931], [-7.765, 5.576, -4.931], [-1.553, 4.988, -3.138], [-1.553, 3.089, -3.138], [1.553, 4.988, -3.138], [1.553, 3.089, -3.138], [-4.659, 4.988, -3.138], [-4.659, 3.089, -3.138], [-7.765, 4.988, -3.138], [-4.659, 8.062, -3.138], [-3.106, 2.501, -2.242], [0.0, 5.576, -2.242], [0.0, 2.501, -2.242], [0.0, 0.602, -2.242], [-3.106, 7.475, -2.242], [-3.106, 5.576, -2.242], [-6.212, 7.475, -2.242], [-6.212, 5.576, -2.242], [0.0, 4.988, -0.448], [0.0, 3.089, -0.448], [0.0, 0.014, -0.448], [-6.212, 8.062, -0.448], [-3.106, 4.988, -0.448], [-3.106, 3.089, -0.448], [-6.212, 4.988, -0.448], [-3.106, 8.062, -0.448], [-1.553, 2.501, 0.448], [1.553, 5.576, 0.448], [1.553, 2.501, 0.448], [-7.765, 5.576, 0.448], [-4.659, 2.501, 0.448], [-1.553, 5.576, 0.448], [-4.659, 7.475, 0.448], [-4.659, 5.576, 0.448], [1.553, 4.988, 2.242], [1.553, 3.089, 2.242], [-7.765, 4.988, 2.242], [-4.659, 8.062, 2.242], [-1.553, 4.988, 2.242], [-1.553, 3.089, 2.242], [-4.659, 4.988, 2.242], [-4.659, 3.089, 2.242], [0.0, 2.501, 3.138], [0.0, 0.602, 3.138], [-6.212, 7.475, 3.138], [-6.212, 5.576, 3.138], [-3.106, 2.501, 3.138], [0.0, 5.576, 3.138], [-3.106, 7.475, 3.138], [-3.106, 5.576, 3.138], [0.0, 0.014, 4.931], [-6.212, 8.062, 4.931], [-6.212, 4.988, 4.931], [-3.106, 8.062, 4.931], [0.0, 4.988, 4.931], [0.0, 3.089, 4.931], [-3.106, 4.988, 4.931], [-3.106, 3.089, 4.931], [1.551, 2.497, 5.807], [-7.763, 5.572, 5.836], [-4.653, 7.473, 5.82], [-4.658, 5.574, 5.842], [-1.558, 2.505, 5.822], [1.553, 5.582, 5.828], [-4.657, 2.5, 5.826], [-1.555, 5.575, 5.844], [1.549, 4.986, 7.596], [-7.758, 4.982, 7.612], [-4.649, 4.98, 7.617], [-1.558, 4.986, 7.624], [1.549, 3.089, 7.604], [-1.572, 3.091, 7.637], [-4.638, 8.058, 7.64], [-4.656, 3.082, 7.646], [-6.217, 7.474, 8.466], [-0.004, 0.607, 8.503], [-0.007, 2.498, 8.478], [0.009, 5.572, 8.52], [-6.202, 5.574, 8.528], [-3.112, 5.56, 8.56], [-3.087, 7.457, 8.534], [-3.112, 2.493, 8.546], [3.08, 5.02, 10.268], [-0.02, 4.96, 10.279], [-6.237, 8.109, 10.252], [0.0, 3.062, 10.281], [-6.158, 4.976, 10.289], [-3.095, 4.942, 10.342], [-3.155, 3.058, 10.407], [-3.049, 8.071, 10.385], [-7.74, 5.581, 11.132], [-1.545, 5.482, 11.181], [-4.686, 7.614, 11.145], [-7.758, 7.517, 11.177], [1.543, 5.619, 11.221], [-4.637, 5.661, 11.193], [-1.552, 2.606, 11.309], [-1.553, 7.327, 11.333], [-7.783, 5.317, 12.871], [1.172, 5.168, 12.892], [-4.668, 5.798, 12.935], [-1.115, 4.328, 13.152], [-5.17, 8.01, 13.54], [1.369, 2.824, 13.649], [-2.851, 2.094, 14.153], [-5.941, 4.344, 14.192], [-2.66, 6.524, 14.157], [-0.18, 0.483, 14.5], [-3.511, 4.343, 14.562], [-0.624, 2.91, 14.973], [-6.51, 6.517, 15.083], [-0.993, 5.808, 15.8], [1.821, 3.916, 15.956], [-4.211, 7.5, 15.898], [-1.491, 1.408, 16.733], [-4.37, 3.275, 16.553], [-7.542, 4.828, 16.607], [-0.227, 4.062, 17.216], [-3.069, 5.856, 17.251], [-6.357, 7.376, 17.393], [-2.52, 3.191, 17.999], [-5.559, 4.862, 17.924], [0.556, 1.491, 17.999], [1.034, 5.52, 18.926], [-2.022, 7.273, 18.854], [-5.15, 8.91, 18.823], [-1.63, 4.814, 19.566], [-4.841, 6.477, 19.541], [1.299, 3.15, 19.634], [-3.071, 2.259, 20.255], [-6.254, 3.947, 20.22], [0.001, 0.547, 20.275], [-0.613, 3.118, 21.043], [-3.676, 4.811, 20.827], [-6.832, 6.425, 20.974], [-1.102, 5.721, 21.826], [-4.278, 7.445, 21.782], [1.96, 4.063, 21.934], [-1.292, 1.477, 22.648], [-4.545, 3.178, 22.429], [-7.752, 4.843, 22.683], [-0.094, 4.134, 23.339], [-3.225, 5.728, 23.005], [-6.273, 7.357, 23.221]]}, "structure_relaxed_in_r2scan": {"lattice_angstrom": [[3.106, 4.974, 0.0], [-9.318, 4.974, 0.0], [-3.631, 2.621, 39.876]], "species": ["Si", "Si", "Si", "Si", "Si", "Si", "Pt", "Pt", "Pt", "Pt", "Pt", "Pt", "Pt", "Si", "Si", "Si", "Al", "Al", "Al", "N", "N", "Al", "N", "N", "N", "N", "N", "N", "Al", "Al", "Al", "Al", "Al", "Al", "N", "Al", "Al", "N", "N", "N", "N", "N", "N", "N", "Al", "Al", "Al", "Al", "Al", "N", "Al", "N", "Al", "N", "Al", "N", "Al", "N", "Al", "N", "Al", "N", "Al", "N", "Al", "N", "Al", "N", "Al", "N", "Al", "N", "Al", "N", "Al", "N", "Al", "N", "Al", "N", "Al", "N", "Al", "N", "Al", "N", "Al", "N", "Al", "N", "Al", "N", "Al", "N", "Al", "N", "Al", "N", "Al", "N", "Al", "N", "Al", "N", "Al", "N", "Al", "N", "Al", "N", "Al", "N", "Al", "N", "Al", "N", "Al", "N", "Al", "N", "Al", "N", "Al", "N", "Al", "N", "Al", "N", "Al", "Al", "Al", "Al", "N", "N", "N", "N", "Al", "N", "Al", "N", "N", "N", "Al", "Al", "Al", "Al", "N", "N", "Al", "Al", "N", "N", "N", "N", "Al", "Al", "N", "N", "Al", "Al", "Si", "Si", "Si", "Pt", "Pt", "Pt", "Pt", "Pt", "Pt", "Pt", "Si", "Si", "Si", "Si", "Si", "Si", "Pt", "Pt", "Pt", "Pt", "Pt", "Pt", "Si", "Si", "Si", "Si", "Si", "Si", "Pt", "Pt", "Pt", "Pt", "Pt", "Pt", "Si", "Si", "Si", "Si", "Si", "Si", "Pt", "Pt", "Pt", "Pt", "Pt", "Pt"], "cartesian_positions_angstrom": [[-8.195, 5.534, -16.037], [-2.023, 2.224, -16.007], [-4.999, 4.142, -15.711], [1.732, 4.654, -15.285], [-4.623, 7.882, -14.82], [-1.445, 6.208, -14.879], [-1.032, 3.804, -14.505], [-7.841, 7.429, -14.525], [-3.326, 5.141, -13.748], [-2.482, 7.993, -13.669], [-8.785, 4.964, -13.668], [-5.894, 5.77, -13.66], [0.739, 6.025, -13.627], [-0.211, 2.258, -12.9], [-3.225, 3.022, -12.821], [-6.232, 7.857, -12.807], [0.037, 5.031, -11.376], [-6.189, 4.957, -11.299], [-3.12, 5.153, -11.255], [-0.029, 3.023, -11.278], [-3.108, 8.079, -11.158], [-6.19, 9.975, -11.171], [-3.11, 3.22, -11.084], [-6.262, 8.068, -11.082], [-1.5, 5.607, -10.388], [-7.744, 5.566, -10.3], [1.545, 5.562, -10.3], [-4.674, 5.608, -10.308], [-1.584, 7.509, -10.313], [-4.623, 7.477, -10.304], [-1.584, 2.485, -10.292], [-7.807, 7.427, -10.27], [-1.539, 5.004, -8.57], [-4.661, 4.989, -8.536], [-1.543, 3.098, -8.523], [-7.752, 4.975, -8.511], [1.544, 4.98, -8.514], [-4.657, 3.089, -8.501], [1.532, 3.082, -8.507], [-4.666, 8.06, -8.499], [-3.094, 5.573, -7.643], [-0.002, 0.596, -7.621], [-0.002, 5.583, -7.627], [-6.208, 5.574, -7.614], [-3.106, 2.51, -7.623], [-6.215, 7.469, -7.62], [-3.105, 7.474, -7.622], [-0.01, 2.495, -7.609], [-3.103, 4.99, -5.842], [-3.103, 3.09, -5.825], [-0.003, 4.991, -5.835], [-0.002, 3.09, -5.822], [-6.21, 4.985, -5.829], [-3.106, 8.059, -5.822], [-0.0, 0.011, -5.829], [-6.215, 8.062, -5.823], [-4.659, 2.501, -4.931], [-1.553, 5.576, -4.931], [-1.553, 2.501, -4.931], [1.553, 5.576, -4.931], [-4.659, 7.475, -4.931], [-4.659, 5.576, -4.931], [1.553, 2.501, -4.931], [-7.765, 5.576, -4.931], [-1.553, 4.988, -3.138], [-1.553, 3.089, -3.138], [1.553, 4.988, -3.138], [1.553, 3.089, -3.138], [-4.659, 4.988, -3.138], [-4.659, 3.089, -3.138], [-7.765, 4.988, -3.138], [-4.659, 8.062, -3.138], [-3.106, 2.501, -2.242], [0.0, 5.576, -2.242], [0.0, 2.501, -2.242], [0.0, 0.602, -2.242], [-3.106, 7.475, -2.242], [-3.106, 5.576, -2.242], [-6.212, 7.475, -2.242], [-6.212, 5.576, -2.242], [0.0, 4.988, -0.448], [0.0, 3.089, -0.448], [0.0, 0.014, -0.448], [-6.212, 8.062, -0.448], [-3.106, 4.988, -0.448], [-3.106, 3.089, -0.448], [-6.212, 4.988, -0.448], [-3.106, 8.062, -0.448], [-1.553, 2.501, 0.448], [1.553, 5.576, 0.448], [1.553, 2.501, 0.448], [-7.765, 5.576, 0.448], [-4.659, 2.501, 0.448], [-1.553, 5.576, 0.448], [-4.659, 7.475, 0.448], [-4.659, 5.576, 0.448], [1.553, 4.988, 2.242], [1.553, 3.089, 2.242], [-7.765, 4.988, 2.242], [-4.659, 8.062, 2.242], [-1.553, 4.988, 2.242], [-1.553, 3.089, 2.242], [-4.659, 4.988, 2.242], [-4.659, 3.089, 2.242], [0.0, 2.501, 3.138], [0.0, 0.602, 3.138], [-6.212, 7.475, 3.138], [-6.212, 5.576, 3.138], [-3.106, 2.501, 3.138], [0.0, 5.576, 3.138], [-3.106, 7.475, 3.138], [-3.106, 5.576, 3.138], [0.0, 0.014, 4.931], [-6.212, 8.062, 4.931], [-6.212, 4.988, 4.931], [-3.106, 8.062, 4.931], [0.0, 4.988, 4.931], [0.0, 3.089, 4.931], [-3.106, 4.988, 4.931], [-3.106, 3.089, 4.931], [1.55, 2.495, 5.815], [-7.764, 5.569, 5.828], [-4.652, 7.472, 5.832], [-4.658, 5.571, 5.831], [-1.559, 2.505, 5.836], [1.554, 5.58, 5.819], [-4.657, 2.498, 5.84], [-1.554, 5.571, 5.835], [1.55, 4.986, 7.606], [-7.762, 4.978, 7.622], [-4.649, 4.974, 7.623], [-1.555, 4.985, 7.638], [1.546, 3.086, 7.593], [-1.574, 3.088, 7.635], [-4.638, 8.052, 7.633], [-4.656, 3.075, 7.641], [-6.221, 7.47, 8.475], [-0.004, 0.608, 8.5], [-0.008, 2.501, 8.498], [0.015, 5.57, 8.515], [-6.204, 5.567, 8.513], [-3.113, 5.555, 8.543], [-3.084, 7.451, 8.559], [-3.115, 2.492, 8.576], [3.076, 5.016, 10.286], [-0.01, 4.964, 10.302], [-6.245, 8.112, 10.223], [0.001, 3.068, 10.276], [-6.161, 4.954, 10.289], [-3.095, 4.937, 10.35], [-3.16, 3.054, 10.403], [-3.051, 8.056, 10.378], [-7.734, 5.584, 11.114], [-1.542, 5.482, 11.152], [-4.699, 7.596, 11.136], [-7.757, 7.512, 11.183], [1.551, 5.628, 11.24], [-4.649, 5.65, 11.166], [-1.556, 2.613, 11.328], [-1.548, 7.318, 11.414], [-7.78, 5.289, 12.853], [1.178, 5.21, 12.938], [-4.711, 5.781, 12.921], [-1.125, 4.329, 13.15], [-5.21, 7.997, 13.498], [1.343, 2.838, 13.63], [-2.943, 2.159, 14.109], [-5.969, 4.33, 14.206], [-2.676, 6.525, 14.04], [-0.117, 0.503, 14.492], [-3.544, 4.393, 14.586], [-0.646, 2.911, 14.96], [-6.517, 6.54, 15.076], [-1.038, 5.856, 15.781], [1.835, 3.956, 15.93], [-4.228, 7.576, 15.797], [-1.476, 1.412, 16.71], [-4.369, 3.292, 16.595], [-7.534, 4.869, 16.634], [-0.226, 4.099, 17.2], [-3.118, 5.952, 17.167], [-6.33, 7.431, 17.378], [-2.475, 3.214, 17.975], [-5.556, 4.918, 17.927], [0.573, 1.552, 17.978], [1.037, 5.539, 18.908], [-2.021, 7.295, 18.844], [-5.125, 8.937, 18.827], [-1.684, 4.91, 19.516], [-4.874, 6.545, 19.553], [1.309, 3.183, 19.648], [-3.014, 2.309, 20.223], [-6.217, 3.981, 20.216], [0.031, 0.575, 20.235], [-0.647, 3.188, 21.003], [-3.705, 4.859, 20.808], [-6.845, 6.458, 20.989], [-1.104, 5.799, 21.765], [-4.28, 7.495, 21.784], [1.942, 4.121, 21.941], [-1.245, 1.52, 22.63], [-4.5, 3.23, 22.432], [-7.758, 4.876, 22.674], [-0.135, 4.223, 23.282], [-3.199, 5.79, 22.957], [-6.292, 7.401, 23.193]]}}, {"contact_face": "(100)", "contact_strains_percent": [1.3, -5.4], "area_angstrom2": 61.8, "formula": "Al72N72Pt36Si37", "electron_barrier_eV": 2.41, "hole_barrier_eV": 3.2, "interface_energy_J_per_m2": 1.72, "rough_electron_barriers_at_the_semiconductors_upper_and_lower_faces_from_the_field_in_its_middle_eV": [2.63, 2.2], "k_mesh": [4, 4, 1], "largest_force_eV_per_angstrom": 0.113, "relaxation_settled": true, "thickest_mixed_layer_angstrom": 0.0, "contact_atoms": 73, "contact_atoms_over_3.6_angstrom_from_the_semiconductors": 54, "structure_from_the_learned_potential": {"lattice_angstrom": [[3.106, 4.974, 0.0], [-9.318, 4.974, 0.0], [-4.391, -0.546, 42.463]], "species": ["Si", "Si", "Si", "Si", "Si", "Si", "Pt", "Pt", "Pt", "Pt", "Pt", "Pt", "Si", "Si", "Si", "Si", "Al", "Al", "N", "Al", "N", "N", "Al", "N", "N", "N", "Al", "Al", "N", "Al", "Al", "N", "N", "Al", "Al", "N", "N", "N", "Al", "Al", "N", "N", "N", "N", "Al", "Al", "Al", "Al", "Al", "N", "Al", "N", "Al", "N", "Al", "N", "Al", "N", "Al", "N", "Al", "N", "Al", "N", "Al", "N", "Al", "N", "Al", "N", "Al", "N", "Al", "N", "Al", "N", "Al", "N", "Al", "N", "Al", "N", "Al", "N", "Al", "N", "Al", "N", "Al", "N", "Al", "N", "Al", "N", "Al", "N", "Al", "N", "Al", "N", "Al", "N", "Al", "N", "Al", "N", "Al", "N", "Al", "N", "Al", "N", "Al", "N", "Al", "N", "Al", "N", "Al", "N", "Al", "N", "Al", "N", "Al", "N", "Al", "N", "Al", "Al", "Al", "Al", "N", "N", "N", "N", "N", "Al", "N", "N", "Al", "N", "Al", "Al", "N", "Al", "Al", "Al", "Al", "N", "N", "N", "N", "Al", "N", "N", "N", "Al", "Al", "Al", "Si", "Si", "Si", "Pt", "Pt", "Pt", "Pt", "Pt", "Pt", "Si", "Si", "Si", "Si", "Si", "Si", "Pt", "Pt", "Pt", "Pt", "Pt", "Pt", "Si", "Si", "Si", "Si", "Si", "Si", "Pt", "Pt", "Pt", "Pt", "Pt", "Pt", "Si", "Si", "Si", "Si", "Si", "Si", "Pt", "Pt", "Pt", "Pt", "Pt", "Pt", "Si", "Si", "Si", "Si", "Si", "Si", "Pt", "Pt", "Pt", "Pt", "Pt", "Pt"], "cartesian_positions_angstrom": [[0.715, 1.808, -16.149], [-5.412, 5.179, -15.991], [-2.362, 3.547, -16.004], [0.579, 5.107, -15.375], [-2.154, 6.698, -15.084], [-5.45, 8.692, -14.944], [1.483, 3.116, -14.398], [-4.408, 6.597, -14.154], [-4.309, 3.755, -14.242], [-1.498, 4.61, -13.897], [-7.661, 5.387, -13.348], [1.383, 5.688, -13.228], [-3.255, 8.333, -13.064], [-0.246, 2.594, -12.904], [-2.811, 2.727, -12.871], [-6.264, 7.25, -12.828], [-3.082, 5.009, -11.362], [-6.192, 9.961, -11.296], [-3.097, 8.133, -11.262], [0.001, 4.966, -11.261], [-6.208, 8.023, -11.226], [-0.011, 3.049, -11.185], [-6.298, 5.071, -11.156], [-3.068, 3.102, -11.164], [-4.635, 5.587, -10.414], [-1.561, 5.595, -10.397], [-1.556, 7.484, -10.351], [-4.627, 7.477, -10.325], [1.555, 5.521, -10.287], [-7.78, 7.455, -10.261], [-1.546, 2.438, -10.242], [-7.82, 5.574, -10.223], [-4.663, 3.087, -8.573], [-4.649, 4.985, -8.543], [-1.555, 4.991, -8.537], [-4.658, 8.039, -8.546], [-1.546, 3.092, -8.516], [1.554, 3.076, -8.506], [1.553, 4.963, -8.47], [-7.784, 4.965, -8.454], [-3.105, 5.573, -7.656], [-0.013, 5.58, -7.639], [-6.199, 5.559, -7.639], [-0.012, 0.597, -7.595], [-3.1, 7.47, -7.627], [-3.114, 2.503, -7.621], [-6.206, 7.453, -7.609], [-0.002, 2.491, -7.591], [-3.106, 4.99, -5.826], [-3.109, 3.091, -5.846], [-0.004, 4.992, -5.818], [0.0, 3.096, -5.829], [-6.206, 4.984, -5.817], [-3.105, 8.058, -5.848], [-0.002, 0.006, -5.799], [-6.209, 8.056, -5.838], [-4.659, 2.501, -4.931], [-1.553, 5.576, -4.931], [-1.553, 2.501, -4.931], [1.553, 5.576, -4.931], [-4.659, 7.475, -4.931], [-4.659, 5.576, -4.931], [1.553, 2.501, -4.931], [-7.765, 5.576, -4.931], [-1.553, 4.988, -3.138], [-1.553, 3.089, -3.138], [1.553, 4.988, -3.138], [1.553, 3.089, -3.138], [-4.659, 4.988, -3.138], [-4.659, 3.089, -3.138], [-7.765, 4.988, -3.138], [-4.659, 8.062, -3.138], [-3.106, 2.501, -2.242], [0.0, 5.576, -2.242], [0.0, 2.501, -2.242], [0.0, 0.602, -2.242], [-3.106, 7.475, -2.242], [-3.106, 5.576, -2.242], [-6.212, 7.475, -2.242], [-6.212, 5.576, -2.242], [0.0, 4.988, -0.448], [0.0, 3.089, -0.448], [0.0, 0.014, -0.448], [-6.212, 8.062, -0.448], [-3.106, 4.988, -0.448], [-3.106, 3.089, -0.448], [-6.212, 4.988, -0.448], [-3.106, 8.062, -0.448], [-1.553, 2.501, 0.448], [1.553, 5.576, 0.448], [1.553, 2.501, 0.448], [-7.765, 5.576, 0.448], [-4.659, 2.501, 0.448], [-1.553, 5.576, 0.448], [-4.659, 7.475, 0.448], [-4.659, 5.576, 0.448], [1.553, 4.988, 2.242], [1.553, 3.089, 2.242], [-7.765, 4.988, 2.242], [-4.659, 8.062, 2.242], [-1.553, 4.988, 2.242], [-1.553, 3.089, 2.242], [-4.659, 4.988, 2.242], [-4.659, 3.089, 2.242], [0.0, 2.501, 3.138], [0.0, 0.602, 3.138], [-6.212, 7.475, 3.138], [-6.212, 5.576, 3.138], [-3.106, 2.501, 3.138], [0.0, 5.576, 3.138], [-3.106, 7.475, 3.138], [-3.106, 5.576, 3.138], [0.0, 0.014, 4.931], [-6.212, 8.062, 4.931], [-6.212, 4.988, 4.931], [-3.106, 8.062, 4.931], [0.0, 4.988, 4.931], [0.0, 3.089, 4.931], [-3.106, 4.988, 4.931], [-3.106, 3.089, 4.931], [1.554, 2.499, 5.825], [-7.769, 5.572, 5.839], [-4.662, 7.477, 5.83], [-4.658, 5.581, 5.827], [-1.548, 2.502, 5.82], [1.554, 5.576, 5.836], [-4.664, 2.5, 5.812], [-1.548, 5.575, 5.83], [-4.653, 4.992, 7.603], [1.563, 4.984, 7.611], [-1.537, 4.989, 7.609], [-7.774, 4.971, 7.619], [-4.673, 3.096, 7.608], [-1.531, 3.091, 7.632], [1.554, 3.085, 7.64], [-4.682, 8.05, 7.656], [-3.085, 5.588, 8.493], [-3.118, 2.517, 8.461], [-6.218, 5.546, 8.508], [0.02, 5.587, 8.525], [-3.107, 7.469, 8.518], [-0.005, 0.595, 8.551], [0.016, 2.5, 8.532], [-6.234, 7.44, 8.544], [-3.137, 3.168, 10.219], [-6.174, 4.906, 10.266], [-3.1, 5.062, 10.279], [0.084, 5.036, 10.301], [-6.23, 9.891, 10.306], [-3.125, 7.988, 10.372], [0.042, 3.141, 10.38], [-6.302, 8.01, 10.396], [-4.66, 5.548, 11.114], [-1.613, 2.654, 11.085], [-7.756, 5.443, 11.144], [-1.462, 5.66, 11.199], [1.622, 5.716, 11.206], [-4.722, 7.378, 11.268], [-4.605, 2.671, 11.332], [-7.818, 7.372, 11.39], [-1.436, 4.921, 12.774], [-7.524, 4.799, 12.789], [-1.459, 1.056, 12.978], [-5.204, 4.609, 13.102], [-2.702, 3.062, 13.393], [-5.452, 7.679, 13.787], [0.81, 1.6, 13.916], [0.456, 4.338, 14.1], [-3.004, 5.963, 14.148], [-3.209, 8.231, 14.607], [-0.676, 6.347, 14.824], [2.779, 4.56, 14.811], [-6.685, 6.351, 15.601], [-0.531, 2.949, 15.813], [-3.801, 4.561, 15.785], [0.357, 0.962, 16.746], [-2.775, 2.64, 16.637], [-6.008, 4.333, 16.708], [0.74, 4.836, 16.881], [-2.361, 6.507, 16.874], [-5.535, 8.15, 16.776], [1.607, 2.828, 17.748], [-1.512, 4.485, 17.751], [-4.628, 6.162, 17.734], [-1.49, 1.199, 18.649], [-4.594, 2.846, 18.652], [-7.744, 4.498, 18.638], [0.744, 1.528, 19.609], [-2.365, 3.183, 19.61], [-5.489, 4.835, 19.579], [0.264, 4.31, 19.709], [-2.852, 5.963, 19.696], [-5.951, 7.624, 19.68], [2.517, 4.654, 20.66], [-0.593, 6.31, 20.66], [-3.707, 7.965, 20.642], [-0.584, 2.999, 21.547], [-3.703, 4.642, 21.525], [-6.82, 6.318, 21.527], [0.263, 1.001, 22.511], [-2.847, 2.654, 22.506], [-5.955, 4.325, 22.469], [0.753, 4.839, 22.613], [-2.371, 6.496, 22.573], [-5.492, 8.172, 22.55], [1.602, 2.832, 23.574], [-1.485, 4.505, 23.537], [-4.619, 6.176, 23.508], [-1.448, 1.152, 24.47], [-4.57, 2.838, 24.396], [-7.736, 4.484, 24.425], [0.78, 1.487, 25.434], [-2.281, 3.182, 25.353], [-5.483, 4.819, 25.332], [0.424, 4.265, 25.558], [-2.799, 5.986, 25.478], [-5.88, 7.584, 25.406]]}, "structure_relaxed_in_r2scan": {"lattice_angstrom": [[3.106, 4.974, 0.0], [-9.318, 4.974, 0.0], [-4.29, -0.417, 42.35]], "species": ["Si", "Si", "Si", "Si", "Si", "Si", "Pt", "Pt", "Pt", "Pt", "Pt", "Pt", "Si", "Si", "Si", "Si", "Al", "Al", "N", "Al", "N", "N", "Al", "N", "N", "N", "Al", "Al", "N", "Al", "Al", "N", "N", "Al", "Al", "N", "N", "N", "Al", "Al", "N", "N", "N", "N", "Al", "Al", "Al", "Al", "Al", "N", "Al", "N", "Al", "N", "Al", "N", "Al", "N", "Al", "N", "Al", "N", "Al", "N", "Al", "N", "Al", "N", "Al", "N", "Al", "N", "Al", "N", "Al", "N", "Al", "N", "Al", "N", "Al", "N", "Al", "N", "Al", "N", "Al", "N", "Al", "N", "Al", "N", "Al", "N", "Al", "N", "Al", "N", "Al", "N", "Al", "N", "Al", "N", "Al", "N", "Al", "N", "Al", "N", "Al", "N", "Al", "N", "Al", "N", "Al", "N", "Al", "N", "Al", "N", "Al", "N", "Al", "N", "Al", "N", "Al", "Al", "Al", "Al", "N", "N", "N", "N", "N", "Al", "N", "N", "Al", "N", "Al", "Al", "N", "Al", "Al", "Al", "Al", "N", "N", "N", "N", "Al", "N", "N", "N", "Al", "Al", "Al", "Si", "Si", "Si", "Pt", "Pt", "Pt", "Pt", "Pt", "Pt", "Si", "Si", "Si", "Si", "Si", "Si", "Pt", "Pt", "Pt", "Pt", "Pt", "Pt", "Si", "Si", "Si", "Si", "Si", "Si", "Pt", "Pt", "Pt", "Pt", "Pt", "Pt", "Si", "Si", "Si", "Si", "Si", "Si", "Pt", "Pt", "Pt", "Pt", "Pt", "Pt", "Si", "Si", "Si", "Si", "Si", "Si", "Pt", "Pt", "Pt", "Pt", "Pt", "Pt"], "cartesian_positions_angstrom": [[0.615, 1.69, -15.993], [-5.553, 5.074, -15.886], [-2.467, 3.389, -15.966], [0.426, 4.97, -15.229], [-2.38, 6.588, -15.206], [-5.385, 8.485, -14.872], [1.545, 3.062, -14.361], [-4.314, 6.269, -13.772], [-4.445, 3.506, -14.317], [-1.772, 4.637, -13.824], [-7.326, 5.208, -13.469], [1.469, 5.767, -13.253], [-3.221, 8.128, -12.956], [-0.327, 2.836, -12.973], [-2.876, 2.722, -12.862], [-6.243, 7.238, -12.806], [-3.083, 5.073, -11.415], [-6.165, 9.989, -11.38], [-3.083, 8.136, -11.164], [0.018, 5.041, -11.292], [-6.199, 8.045, -11.219], [-0.011, 3.125, -11.212], [-6.28, 5.068, -11.169], [-3.087, 3.129, -11.152], [-4.64, 5.591, -10.354], [-1.549, 5.618, -10.371], [-1.539, 7.495, -10.313], [-4.636, 7.469, -10.308], [1.58, 5.566, -10.293], [-7.788, 7.489, -10.304], [-1.536, 2.478, -10.278], [-7.821, 5.608, -10.249], [-4.655, 3.099, -8.524], [-4.646, 4.997, -8.546], [-1.551, 5.006, -8.562], [-4.66, 8.064, -8.522], [-1.544, 3.105, -8.514], [1.552, 3.096, -8.516], [1.561, 4.989, -8.514], [-7.787, 4.993, -8.494], [-3.099, 5.583, -7.639], [-0.004, 5.584, -7.634], [-6.206, 5.572, -7.63], [-0.008, 0.609, -7.595], [-3.101, 7.481, -7.625], [-3.102, 2.509, -7.624], [-6.212, 7.47, -7.624], [0.001, 2.506, -7.611], [-3.104, 4.992, -5.838], [-3.106, 3.092, -5.83], [-0.002, 4.994, -5.835], [0.001, 3.096, -5.824], [-6.209, 4.989, -5.832], [-3.106, 8.063, -5.83], [-0.003, 0.012, -5.818], [-6.212, 8.059, -5.83], [-4.659, 2.501, -4.931], [-1.553, 5.576, -4.931], [-1.553, 2.501, -4.931], [1.553, 5.576, -4.931], [-4.659, 7.475, -4.931], [-4.659, 5.576, -4.931], [1.553, 2.501, -4.931], [-7.765, 5.576, -4.931], [-1.553, 4.988, -3.138], [-1.553, 3.089, -3.138], [1.553, 4.988, -3.138], [1.553, 3.089, -3.138], [-4.659, 4.988, -3.138], [-4.659, 3.089, -3.138], [-7.765, 4.988, -3.138], [-4.659, 8.062, -3.138], [-3.106, 2.501, -2.242], [0.0, 5.576, -2.242], [0.0, 2.501, -2.242], [0.0, 0.602, -2.242], [-3.106, 7.475, -2.242], [-3.106, 5.576, -2.242], [-6.212, 7.475, -2.242], [-6.212, 5.576, -2.242], [0.0, 4.988, -0.448], [0.0, 3.089, -0.448], [0.0, 0.014, -0.448], [-6.212, 8.062, -0.448], [-3.106, 4.988, -0.448], [-3.106, 3.089, -0.448], [-6.212, 4.988, -0.448], [-3.106, 8.062, -0.448], [-1.553, 2.501, 0.448], [1.553, 5.576, 0.448], [1.553, 2.501, 0.448], [-7.765, 5.576, 0.448], [-4.659, 2.501, 0.448], [-1.553, 5.576, 0.448], [-4.659, 7.475, 0.448], [-4.659, 5.576, 0.448], [1.553, 4.988, 2.242], [1.553, 3.089, 2.242], [-7.765, 4.988, 2.242], [-4.659, 8.062, 2.242], [-1.553, 4.988, 2.242], [-1.553, 3.089, 2.242], [-4.659, 4.988, 2.242], [-4.659, 3.089, 2.242], [0.0, 2.501, 3.138], [0.0, 0.602, 3.138], [-6.212, 7.475, 3.138], [-6.212, 5.576, 3.138], [-3.106, 2.501, 3.138], [0.0, 5.576, 3.138], [-3.106, 7.475, 3.138], [-3.106, 5.576, 3.138], [0.0, 0.014, 4.931], [-6.212, 8.062, 4.931], [-6.212, 4.988, 4.931], [-3.106, 8.062, 4.931], [0.0, 4.988, 4.931], [0.0, 3.089, 4.931], [-3.106, 4.988, 4.931], [-3.106, 3.089, 4.931], [1.552, 2.499, 5.84], [-7.769, 5.572, 5.826], [-4.664, 7.475, 5.839], [-4.657, 5.579, 5.813], [-1.548, 2.502, 5.836], [1.555, 5.575, 5.828], [-4.662, 2.499, 5.826], [-1.546, 5.574, 5.82], [-4.652, 4.991, 7.604], [1.563, 4.987, 7.621], [-1.531, 4.99, 7.615], [-7.776, 4.973, 7.619], [-4.671, 3.093, 7.611], [-1.534, 3.089, 7.634], [1.547, 3.086, 7.638], [-4.688, 8.05, 7.645], [-3.083, 5.584, 8.467], [-3.118, 2.522, 8.501], [-6.218, 5.553, 8.475], [0.022, 5.591, 8.517], [-3.116, 7.466, 8.526], [0.001, 0.594, 8.538], [0.01, 2.502, 8.566], [-6.24, 7.444, 8.565], [-3.136, 3.176, 10.251], [-6.173, 4.912, 10.243], [-3.099, 5.068, 10.269], [0.09, 5.031, 10.31], [-6.217, 9.886, 10.31], [-3.149, 7.997, 10.337], [0.027, 3.144, 10.381], [-6.32, 8.009, 10.39], [-4.661, 5.562, 11.049], [-1.616, 2.663, 11.154], [-7.731, 5.434, 11.116], [-1.469, 5.689, 11.148], [1.631, 5.728, 11.166], [-4.738, 7.38, 11.287], [-4.656, 2.708, 11.328], [-7.837, 7.359, 11.416], [-1.449, 5.056, 12.763], [-7.447, 4.804, 12.78], [-1.388, 0.956, 12.947], [-5.073, 4.603, 13.068], [-2.281, 3.046, 13.62], [-5.354, 7.731, 13.817], [0.813, 1.56, 13.891], [0.488, 4.309, 14.058], [-2.855, 6.003, 14.269], [-3.132, 8.27, 14.569], [-0.558, 6.352, 14.786], [2.773, 4.554, 14.842], [-6.734, 6.425, 15.606], [-0.654, 2.976, 15.763], [-3.977, 4.642, 15.725], [0.298, 1.044, 16.74], [-2.933, 2.732, 16.622], [-6.128, 4.4, 16.691], [0.548, 4.883, 16.879], [-2.526, 6.548, 16.989], [-5.628, 8.21, 16.786], [1.531, 2.903, 17.763], [-1.639, 4.511, 17.775], [-4.728, 6.202, 17.765], [-1.472, 1.223, 18.568], [-4.496, 2.86, 18.642], [-7.719, 4.506, 18.641], [0.754, 1.512, 19.626], [-2.246, 3.158, 19.678], [-5.435, 4.808, 19.583], [0.393, 4.316, 19.704], [-2.705, 5.95, 19.75], [-5.898, 7.61, 19.658], [2.58, 4.645, 20.67], [-0.507, 6.312, 20.679], [-3.684, 7.94, 20.645], [-0.586, 3.01, 21.53], [-3.725, 4.644, 21.485], [-6.824, 6.329, 21.473], [0.269, 1.044, 22.526], [-2.854, 2.71, 22.518], [-5.966, 4.36, 22.439], [0.704, 4.876, 22.535], [-2.45, 6.526, 22.55], [-5.557, 8.197, 22.515], [1.553, 2.874, 23.574], [-1.491, 4.566, 23.553], [-4.659, 6.2, 23.497], [-1.48, 1.152, 24.413], [-4.608, 2.835, 24.342], [-7.734, 4.55, 24.354], [0.743, 1.513, 25.488], [-2.372, 3.147, 25.272], [-5.476, 4.809, 25.321], [0.367, 4.282, 25.49], [-2.762, 5.954, 25.479], [-5.877, 7.626, 25.277]]}}], "notes_on_the_results": {"notes": ["the search could add or remove atoms at the chemical potentials given, as if from a reservoir, and the interface energy includes what that gained; had the two crystals been their only source, with pure elements left over, the same cells would give 1.88 J/m², or less if those elements reacted in turn"]}, "run_times": ["structure search with the learned potential PET-MAD, 2 runs (206 to 217 atoms): 1,297 to 1,298 s each on 16 vCPUs (AMD EPYC).", "r²SCAN relaxation in our DFT code, 2 runs (206 to 217 atoms): 296 to 397 s each on 16 vCPUs (AMD EPYC).", "r²SCAN single point in our DFT code (206 atoms): 757 s on 16 vCPUs (AMD EPYC).", "r²SCAN single point in our DFT code (217 atoms): 230 s on 16 vCPUs (AMD EPYC)."]}